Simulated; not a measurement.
{"material": "Nb(110) on CeO₂(110) (fluorite structure)", "family": "metal films on ceramics with which they would react", "design": {"metal": "Nb(110)", "substrate": "CeO2(110)"}, "interface": "Nb(110) on CeO₂(110) (fluorite structure)", "metal_structure": "bcc", "model": "A clean film on a clean face, at 0 K. It is strained to a common cell with at least six of its atoms to a layer, and never to a smaller one or a multiple of that, even where the two lattices match, so it usually meets the face at many different sites. The work of adhesion is the work to part them, or twice the metal's surface energy if that is less. The contact angle follows from it by the Young–Dupré equation.", "method": "r²SCAN+rVV10 with PAW at 450 eV, in the DFT code. The learned potential PET-MAD searched for the face's reconstruction and the film's placing, and DFT relaxed the lowest that it found, with the ceramic's lower half held and the film's outer layers rigid. There is no dipole correction. Each material's crystal and surface energy, and an insulator's band edges, were calculated once beforehand, and aren't among this design's timed runs.", "check_against_measurements": {"summary": "This method failed its check. On 45 pairs that would react, changes in the work of adhesion were 1.3 J/m² from those of liquid drops, mostly read at second hand, where 0.45 was allowed and predicting none gives 0.94. Under half of the large changes had the right sign. The drops' works were divided by 0.78, for temperature. A real drop lies on the products of its reaction, while this film lies on the unreacted crystal. The angle was not scored, and the height and any barrier are unchecked.", "properties": {}}, "warnings": ["A barrier below about 1 eV may be no barrier at all, since r²SCAN's Fermi level stops near its own conduction edge, which lies up to 0.8 eV below HSE06's.", "There is no Hubbard U, and no spin unless the metal is a magnet, so electrons that pass to the oxide's cations are poorly described."], "work_of_adhesion_J_per_m2": 2.61, "work_to_part_J_per_m2": 2.61, "work_to_part_before_sides_relax_J_per_m2": 5.76, "work_to_part_by_PET_MAD_J_per_m2": 2.53, "given_back_as_sides_relax_J_per_m2": {"film": 0.28, "ceramic": 2.87}, "contact_angle_degrees": 87, "metal_surface_energy_J_per_m2": 2.48, "ceramic_surface_energy_mean_of_both_faces_J_per_m2": 1.46, "first_layer_above_highest_ceramic_atom_angstrom": 1.31, "first_layer_to_nearest_ceramic_atom": {"Nb–Ce": {"least_angstrom": 2.58, "mean_angstrom": 3.26, "film_atoms": 8, "film_atoms_near_the_least": 3, "near_means_within_angstrom": 0.35}, "Nb–O": {"least_angstrom": 2.14, "mean_angstrom": 2.3, "film_atoms": 8, "film_atoms_near_the_least": 7, "near_means_within_angstrom": 0.35}}, "in_the_top_angstrom_of_a_cell_of_the_bare_face": "2 O and 1 Ce", "area_angstrom2": 62.3, "film_principal_strains": [0.0073, 0.0073], "angle_as_laid_between_film_shortest_in_plane_bond_and_face_shortest_repeat_degrees": 0.0, "k_mesh": [4, 3, 1], "electron_barrier_with_HSE06_edges_eV": 0.49, "ceramic_HSE06_gap_on_its_mesh_eV": 3.7, "barrier_range_over_the_middle_atoms_eV": 1.36, "barrier_definition": "The bulk's HSE06 conduction edge, lined up on the electrostatic potential at the slab's middle atoms, less the slab's r²SCAN+rVV10 Fermi level. The range is the span of those atoms' line-ups. That span is between single sites of a thin, relaxed slab, and isn't the mean's error. In 173 test designs the innermost atoms alone moved the mean by at most about 0.25 eV.", "bulk_HSE06_and_r2SCAN_edges_seconds_on_16_CPUs": 5, "structure_relaxed_by_PET_MAD": {"cell_angstrom": [[3.833, 5.421, 0.0], [-7.666, 5.421, 0.0], [0.0, 0.0, 28.085]], "elements": ["Ce", "Ce", "Ce", "O", "O", "O", "O", "O", "O", "Ce", "Ce", "Ce", "O", "O", "O", "O", "O", "O", "Ce", "Ce", "Ce", "O", "O", "O", "O", "O", "O", "Ce", "Ce", "Ce", "O", "O", "O", "O", "O", "O", "Ce", "Ce", "Ce", "O", "O", "O", "O", "O", "O", "Nb", "Nb", "Nb", "Nb", "Nb", "Nb", "Nb", "Nb", "Nb", "Nb", "Nb", "Nb", "Nb", "Nb", "Nb", "Nb", "Nb", "Nb", "Nb", "Nb", "Nb", "Nb", "Nb", "Nb", "Nb", "Nb", "Nb", "Nb", "Nb", "Nb", "Nb", "Nb"], "positions_angstrom": [[-1.918, 8.132, 5.626], [1.916, 2.711, 5.626], [-1.918, 2.711, 5.626], [-3.831, 6.851, 5.5], [0.002, 1.43, 5.5], [0.002, 6.851, 5.5], [-3.833, 9.419, 5.504], [0.0, 3.998, 5.504], [-3.833, 3.998, 5.504], [-3.832, 5.421, 7.311], [-7.666, 5.421, 7.311], [0.001, 5.421, 7.311], [-1.916, 9.478, 7.382], [1.917, 4.057, 7.382], [-1.916, 4.057, 7.382], [-1.916, 6.783, 7.381], [-5.75, 6.783, 7.381], [-1.916, 1.362, 7.381], [-1.917, 8.132, 9.304], [1.917, 2.71, 9.304], [-1.917, 2.71, 9.304], [-3.833, 6.776, 9.305], [-0.0, 1.355, 9.305], [0.0, 6.776, 9.305], [-3.833, 9.487, 9.305], [-0.0, 4.066, 9.305], [-3.833, 4.066, 9.305], [-3.827, 5.419, 11.161], [3.841, 5.412, 11.078], [-0.015, 5.428, 11.083], [-1.977, 9.489, 11.477], [1.91, 4.085, 11.287], [-1.903, 4.086, 11.274], [-1.862, 6.779, 11.493], [-5.76, 6.747, 11.255], [-1.911, 1.331, 11.292], [-1.991, 8.163, 13.307], [-5.811, 8.119, 13.004], [-1.819, 2.69, 13.033], [-4.304, 9.605, 14.154], [-0.106, 3.962, 13.825], [-3.695, 3.8, 13.72], [-3.999, 6.842, 13.713], [0.2, 1.339, 13.86], [0.792, 6.435, 14.264], [-1.83, 8.03, 15.974], [-0.762, 5.314, 15.392], [-5.61, 10.743, 15.564], [-4.55, 8.041, 15.599], [-3.746, 5.325, 15.21], [0.916, 8.018, 15.657], [-7.577, 8.074, 15.561], [-2.892, 10.809, 15.381], [-0.839, 9.479, 17.925], [0.114, 6.667, 17.929], [-4.695, 12.117, 17.875], [-3.738, 9.445, 17.93], [-2.808, 6.636, 17.925], [-1.779, 3.99, 17.864], [-6.584, 9.41, 17.88], [-5.684, 6.7, 17.866], [-1.812, 8.057, 20.254], [-0.854, 5.347, 20.254], [-5.646, 10.768, 20.254], [-4.687, 8.057, 20.254], [-3.729, 5.347, 20.254], [1.063, 8.057, 20.254], [-7.562, 8.057, 20.254], [-2.771, 10.768, 20.254], [-0.854, 9.413, 22.585], [0.104, 6.702, 22.585], [-4.687, 12.123, 22.585], [-3.729, 9.413, 22.585], [-2.771, 6.702, 22.585], [-1.812, 3.992, 22.585], [-6.604, 9.413, 22.585], [-5.646, 6.702, 22.585]]}, "structure_relaxed_by_DFT": {"cell_angstrom": [[3.833, 5.421, 0.0], [-7.666, 5.421, 0.0], [0.0, 0.0, 28.085]], "elements": ["Ce", "Ce", "Ce", "O", "O", "O", "O", "O", "O", "Ce", "Ce", "Ce", "O", "O", "O", "O", "O", "O", "Ce", "Ce", "Ce", "O", "O", "O", "O", "O", "O", "Ce", "Ce", "Ce", "O", "O", "O", "O", "O", "O", "Ce", "Ce", "Ce", "O", "O", "O", "O", "O", "O", "Nb", "Nb", "Nb", "Nb", "Nb", "Nb", "Nb", "Nb", "Nb", "Nb", "Nb", "Nb", "Nb", "Nb", "Nb", "Nb", "Nb", "Nb", "Nb", "Nb", "Nb", "Nb", "Nb", "Nb", "Nb", "Nb", "Nb", "Nb", "Nb", "Nb", "Nb", "Nb"], "positions_angstrom": [[-1.918, 8.132, 5.626], [1.916, 2.711, 5.626], [-1.918, 2.711, 5.626], [-3.831, 6.851, 5.5], [0.002, 1.43, 5.5], [0.002, 6.851, 5.5], [-3.833, 9.419, 5.504], [0.0, 3.998, 5.504], [-3.833, 3.998, 5.504], [-3.832, 5.421, 7.311], [-7.666, 5.421, 7.311], [0.001, 5.421, 7.311], [-1.916, 9.478, 7.382], [1.917, 4.057, 7.382], [-1.916, 4.057, 7.382], [-1.916, 6.783, 7.381], [-5.75, 6.783, 7.381], [-1.916, 1.362, 7.381], [-1.917, 8.132, 9.304], [1.917, 2.71, 9.304], [-1.917, 2.71, 9.304], [-3.833, 6.776, 9.305], [0.0, 1.355, 9.305], [0.0, 6.776, 9.305], [-3.833, 9.487, 9.305], [0.0, 4.066, 9.305], [-3.833, 4.066, 9.305], [-3.826, 5.417, 11.173], [3.831, 5.417, 11.088], [-0.001, 5.417, 11.087], [-1.971, 9.479, 11.478], [1.918, 4.069, 11.287], [-1.908, 4.086, 11.264], [-1.858, 6.787, 11.494], [-5.754, 6.742, 11.24], [-1.919, 1.342, 11.29], [-1.984, 8.161, 13.262], [-5.817, 8.087, 12.966], [-1.8, 2.718, 12.991], [-4.284, 9.606, 14.067], [-0.052, 3.984, 13.756], [-3.698, 3.829, 13.657], [-3.993, 6.802, 13.635], [0.15, 1.308, 13.798], [0.743, 6.456, 14.172], [-1.823, 8.043, 15.839], [-0.732, 5.339, 15.356], [-5.594, 10.753, 15.43], [-4.559, 8.057, 15.562], [-3.752, 5.342, 15.184], [0.93, 8.036, 15.604], [-7.572, 8.079, 15.538], [-2.889, 10.793, 15.361], [-0.833, 9.447, 17.851], [0.118, 6.685, 17.857], [-4.673, 12.134, 17.816], [-3.737, 9.448, 17.85], [-2.799, 6.678, 17.851], [-1.788, 4.013, 17.788], [-6.595, 9.411, 17.815], [-5.658, 6.696, 17.795], [-1.806, 8.063, 20.116], [-0.847, 5.353, 20.116], [-5.639, 10.774, 20.116], [-4.68, 8.063, 20.116], [-3.722, 5.353, 20.116], [1.069, 8.063, 20.116], [-7.555, 8.063, 20.116], [-2.764, 10.774, 20.116], [-0.847, 9.419, 22.446], [0.111, 6.708, 22.446], [-4.68, 12.129, 22.446], [-3.722, 9.419, 22.446], [-2.764, 6.708, 22.446], [-1.806, 3.998, 22.446], [-6.597, 9.419, 22.446], [-5.639, 6.708, 22.446]]}, "notes_on_the_results": {"warnings": ["The ceramic's top, from which the height is taken, is at its highest O, and 1.06 Å above the bare face's. Of the atoms in its outer 1 Å, 6 of 6 O have risen by 0.53 to 1.06 Å and 1 of 3 Ce has risen by 0.28 Å. The rest have kept their heights within 0.1 Å.", "By PET-MAD's energies of known phases, these two would react, by 0.05 eV an atom. This is their contact before any new phase has grown."]}, "run_times": ["search of a film's placings with PET-MAD (77 atoms): 74 s on 16 vCPUs (AMD EPYC).", "r²SCAN+rVV10 relaxation of a slab, 3 runs (45 to 77 atoms): 255 to 4,412 s each on 16 vCPUs (Intel Xeon).", "r²SCAN+rVV10 relaxation of a slab, 2 runs (32 atoms): 50 to 215 s each on 16 vCPUs (Intel Xeon).", "r²SCAN+rVV10 levels of a slab (77 atoms): 522 s on 16 vCPUs (Intel Xeon)."]}